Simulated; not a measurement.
{"formula": "NbCo4Au", "space_group": "F-43m", "property": "magnetic ground state among collinear orders", "method": {"name": "r²SCAN", "program": "dft", "known_error": "On metals of V to Ni other than oxides and halides in our tests, it told rightly whether a magnet has a net moment or is an antiferromagnet in 82 of 96, made strong magnets' net moments 14% too large on average, and gave moments to 13 of 22 that have no magnetic order. Its competing phases and elements may have used any of our builds. Put on one zero, their energies agreed within 0.13 meV per atom in nine of ten, but about one magnetic run in fifty ended in another state."}, "notes": ["The moments are spins alone, and a site's is that within a sphere whose radius is about 0.4 of its atom's shortest bond.", "The values with spin–orbit coupling rest on a further run, with no atom moved and the spins started along c. All the others leave it out.", "Moments that are too large can reverse the polarisation's sign, as they do in iron.", "r²SCAN puts the magnetic metals Cr, Fe and Co too low in energy beside many of their compounds, so one that has been made can seem unstable, most of all where that element is among its competing phases.", "In our tests r²SCAN made most magnetic metals' net moments too large, a few by over half. A weak moment can be several times too large, and even a large one may not be real."], "caution": "Some of these results are doubtful; see the notes after them.", "structure": {"cell": {"a": 6.759}, "sites": [["Nb", "4a", 0, 0, 0], ["Co", "16e", 0.6257, 0.6257, 0.6257], ["Au", "4c", 0.25, 0.25, 0.25]], "relaxed_in": "r²SCAN", "starting_structure": "a calculated one from the Alexandria database"}, "values": {"magnetic_order": "ferrimagnetic", "kind_of_order_is_decided_in_this_method": true, "net_moment_μB_per_formula_unit": 5.95, "magnetisation_T": 0.9, "site_moments_μB": {"Nb": -0.64, "Co": 1.81, "Au": -0.04}, "with_spin_orbit": {"sizes_of_spin_moments_μB": {"Nb": 0.61, "Co": 1.82}, "net_spin_moment_μB_per_formula_unit": 6.03}, "without_it_on_the_same_k_points": {"sizes_of_spin_moments_μB": {"Nb": 0.62, "Co": 1.82}, "net_spin_moment_μB_per_formula_unit": 6.0}, "list_of_orders": [{"order": "the ground state's order (spins opposed in none of the Co–Co pairs at 2.38 Å, none at 2.40 Å and all of the Co–Nb pairs at 2.80 Å)", "energy_meV_per_magnetic_atom": -3.4}, {"order": "spins opposed in half of the Co–Co pairs at 2.38 Å and none at 2.40 Å (no moment on Nb)", "energy_meV_per_magnetic_atom": 55}, {"order": "spins opposed in none of the Co–Co pairs at 2.38 Å, half at 2.40 Å and 3/4 of the Co–Nb pairs at 2.80 Å (0.4 μB on Nb)", "energy_meV_per_magnetic_atom": 57}]}, "ground_state": {"method": "r²SCAN", "program": "dft", "energy_above_hull_meV_per_atom": 22}, "notes_on_the_results": {"notes": ["By their coarse meshes of k-points, the list's energies can be several meV off.", "The polarisation is averaged over about 0.1 eV, and is negative since it favours the minority spin.", "This is the lowest state found from 12 collinear starts. The list's distances and energies, per Co, are from rougher runs with fewer k-points, on the structure relaxed from parallel spins. With the two compared states relaxed and with the full k-points, the lowest of them no longer lies lower. Some spins of a parallel start turned over by themselves, so there is no relaxed parallel state to compare with. The list leaves out further states, from +89 up."]}}